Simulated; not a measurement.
{"formula": "Sr3Al2N4", "space_group": "Pnna", "property": "phonon spectrum", "method": {"name": "harmonic phonons by finite displacements in r²SCAN", "program": "The DFT code for the forces and phonopy 4.13 for the interpolation, with our own scripts for the force constants and sums", "known_error": "In our tests of r²SCAN on insulators without moments, the highest optical frequency at Γ, without any longitudinal shift, was typically 1.3% from the measured one (91 crystals) and the entropy at 298 K 1.2% (62), with nine in ten within about 6 and 4%, but one soft polar mode was 30% too low."}, "notes": ["The force constants are from frozen waves at 8 distinct wavevectors, on a superlattice that is at least 11 Å across.", "The LO–TO splitting is from Born charges and ε∞ found by perturbation theory with r²SCAN.", "The optical frequencies at Γ are without the shift of the longitudinal modes.", "The sums over the modes are given whether or not the crystal survives to each temperature, and leave out anharmonicity and thermal expansion.", "An instability between the calculated wavevectors could be missed, as could a weak one to a uniform strain.", "The Debye temperature is that of a Debye spectrum with the same mean frequency, and can lie far from the usual one, which rests on the sound waves.", "The dispersion's lines are in the reciprocal axes of the conventional cell, and run from Γ up to the wave that doubles the primitive cell. A point with * is interpolated, which is least sure for the lowest branches, and can make a real mode imaginary. At ζ = 0 the longitudinal modes have their shift for that direction. Only the lowest and the highest modes are listed, and … stands for the rest.", "Wavevectors q are in the reciprocal axes of the conventional cell.", "The remaining notes are on the crystal's structure and ground state.", "The gap in r²SCAN is typically 20 to 30% too narrow, by our tests."], "caution": "The crystal's structure or ground state is in some doubt; see the notes after the results.", "values": {"has_imaginary_modes": false, "highest_frequency_cm-1": 758, "optical_frequencies_at_gamma_cm-1": [40, 46, 67, 68, 74, 83, 93, 94, 99, 101, 103, 107, 107, 108, 109, 120, 125, 126, 127, 130, 132, 145, 146, 150, 152, 154, 160, 165, 165, 166, 167, 174, 176, 184, 193, 195, 211, 211, 214, 214, 215, 219, 220, 223, 250, 272, 292, 297, 297, 298, 312, 316, 318, 335, 343, 345, 348, 352, 368, 373, 379, 380, 397, 406, 406, 421, 428, 428, 432, 433, 435, 503, 505, 508, 517, 521, 523, 526, 526, 539, 545, 569, 571, 574, 581, 596, 600, 604, 607, 611, 621, 636, 636, 640, 640, 645, 676, 683, 684, 685, 692, 692, 695, 729, 729], "highest_longitudinal_frequency_at_gamma_cm-1": 758, "frequencies_at_zone_boundary_cm-1": {"q = (0, 0, 1/2)": [39, 39, 56, 56, 65, 65, 83, 83, 86, 86, 86, 86, 100, 100, 109, 109, 115, 115, 118, 118, 123, 123, 130, 130, 134, 134, 146, 146, 148, 148, 158, 158, 171, 171, 177, 177, 190, 190, 213, 213, 214, 214, 221, 221, 227, 227, 247, 247, 297, 297, 297, 297, 311, 311, 312, 312, 344, 344, 351, 351, 370, 370, 372, 372, 376, 376, 413, 413, 419, 419, 432, 432, 435, 435, 504, 504, 520, 520, 522, 522, 522, 522, 542, 542, 570, 570, 583, 583, 601, 601, 607, 607, 630, 630, 632, 632, 639, 639, 676, 676, 684, 684, 691, 691, 711, 711, 719, 719], "q = (0, 1/2, 0)": [42, 42, 47, 47, 71, 71, 78, 78, 89, 89, 93, 93, 103, 103, 111, 111, 121, 121, 123, 123, 131, 131, 135, 135, 136, 136, 153, 153, 158, 158, 162, 162, 171, 171, 185, 185, 198, 198, 201, 201, 201, 201, 207, 207, 234, 234, 260, 260, 272, 272, 272, 272, 313, 313, 314, 314, 322, 322, 331, 331, 334, 334, 384, 384, 413, 413, 413, 413, 424, 424, 430, 430, 478, 478, 484, 484, 516, 516, 517, 517, 523, 523, 540, 540, 563, 563, 597, 597, 599, 599, 626, 626, 630, 630, 634, 634, 646, 646, 669, 669, 685, 685, 687, 687, 693, 693, 752, 752], "q = (1/2, 0, 0)": [55, 55, 70, 70, 73, 73, 78, 78, 86, 86, 100, 100, 107, 107, 119, 119, 121, 121, 123, 123, 132, 132, 136, 136, 143, 143, 149, 149, 150, 150, 155, 155, 170, 170, 176, 176, 187, 187, 196, 196, 205, 205, 214, 214, 230, 230, 234, 234, 284, 284, 290, 290, 298, 298, 306, 306, 338, 338, 345, 345, 352, 352, 368, 368, 380, 380, 407, 407, 417, 417, 438, 438, 442, 442, 507, 507, 517, 517, 535, 535, 537, 537, 540, 540, 570, 570, 576, 576, 600, 600, 617, 617, 626, 626, 632, 632, 643, 643, 660, 660, 680, 680, 696, 696, 708, 708, 714, 714], "q = (0, 1/2, 1/2)": [61, 61, 67, 67, 76, 76, 79, 79, 85, 85, 90, 90, 104, 104, 108, 108, 113, 113, 121, 121, 127, 127, 133, 133, 137, 137, 141, 141, 152, 152, 156, 156, 178, 178, 180, 180, 193, 193, 200, 200, 206, 206, 224, 224, 238, 238, 260, 260, 262, 262, 283, 283, 316, 316, 316, 316, 321, 321, 330, 330, 356, 356, 361, 361, 416, 416, 420, 420, 423, 423, 424, 424, 480, 480, 481, 481, 513, 513, 518, 518, 526, 526, 538, 538, 564, 564, 594, 594, 599, 599, 622, 622, 632, 632, 634, 634, 652, 652, 668, 668, 685, 685, 691, 691, 693, 693, 733, 733], "q = (1/2, 0, 1/2)": [62, 62, 67, 67, 83, 83, 84, 84, 94, 94, 99, 99, 107, 107, 109, 109, 110, 110, 125, 125, 127, 127, 133, 133, 139, 139, 144, 144, 155, 155, 162, 162, 162, 162, 175, 175, 179, 179, 204, 204, 205, 205, 216, 216, 234, 234, 242, 242, 273, 273, 298, 298, 299, 299, 305, 305, 343, 343, 344, 344, 349, 349, 369, 369, 378, 378, 407, 407, 419, 419, 435, 435, 442, 442, 509, 509, 511, 511, 534, 534, 536, 536, 541, 541, 571, 571, 581, 581, 587, 587, 624, 624, 624, 624, 638, 638, 640, 640, 657, 657, 681, 681, 697, 697, 708, 708, 714, 714], "q = (1/2, 1/2, 1/2)": [71, 71, 75, 75, 81, 81, 83, 83, 97, 97, 99, 99, 105, 105, 108, 108, 114, 114, 116, 116, 131, 131, 137, 137, 143, 143, 151, 151, 156, 156, 165, 165, 180, 180, 181, 181, 190, 190, 191, 191, 208, 208, 215, 215, 239, 239, 250, 250, 265, 265, 270, 270, 303, 303, 319, 319, 324, 324, 326, 326, 333, 333, 341, 341, 419, 419, 419, 419, 428, 428, 429, 429, 479, 479, 482, 482, 513, 513, 521, 521, 539, 539, 540, 540, 566, 566, 575, 575, 594, 594, 617, 617, 626, 626, 632, 632, 669, 669, 679, 679, 682, 682, 686, 686, 693, 693, 709, 709], "q = (1/2, 1/2, 0)": [71, 71, 71, 71, 76, 76, 76, 76, 95, 95, 95, 95, 106, 106, 106, 106, 125, 125, 125, 125, 138, 138, 138, 138, 149, 149, 149, 149, 164, 164, 164, 164, 180, 180, 180, 180, 187, 187, 187, 187, 205, 205, 205, 205, 247, 247, 247, 247, 262, 262, 262, 262, 313, 313, 313, 313, 322, 322, 322, 322, 339, 339, 339, 339, 422, 422, 422, 422, 426, 426, 426, 426, 480, 480, 480, 480, 519, 519, 519, 519, 540, 540, 540, 540, 567, 567, 567, 567, 609, 609, 609, 609, 631, 631, 631, 631, 670, 670, 670, 670, 684, 684, 684, 684, 704, 704, 704, 704]}, "dispersion_cm-1": {"(ζ, 0, 0)": {"ζ = 0": [0, 0, 0, 40, 46, 67, 68, 74, 83, 93, 94, 99, 101, 103, 107, 108, 109, "…", 692, 695, 699, 729, 735], "ζ = 1/4*": [37, 47, 51, 62, 66, 69, 80, 84, 85, 90, 91, 93, 97, 104, 105, "…", 692, 700, 702, 724, 726], "ζ = 1/2": [55, 55, 70, 70, 73, 73, 78, 78, 86, 86, 100, 100, 107, 107, 119, 119, 121, 121, 123, 123, 132, 132, 136, 136, 143, 143, 149, 149, 150, 150, "…", 660, 660, 680, 680, 696, 696, 708, 708, 714, 714]}, "(0, ζ, 0)": {"ζ = 0": [0, 0, 0, 40, 59, 67, 68, 79, 83, 93, 94, 99, 103, 106, 107, 107, 108, "…", 692, 692, 729, 729, 758], "ζ = 1/4*": [23, 25, 47, 54, 59, 65, 71, 81, 81, 91, 93, 96, 105, 107, 110, "…", 690, 690, 710, 743, 757], "ζ = 1/2": [42, 42, 47, 47, 71, 71, 78, 78, 89, 89, 93, 93, 103, 103, 111, 111, 121, 121, 123, 123, 131, 131, 135, 135, 136, 136, 153, 153, 158, 158, "…", 669, 669, 685, 685, 687, 687, 693, 693, 752, 752]}, "(0, 0, ζ)": {"ζ = 0": [0, 0, 0, 40, 46, 67, 68, 74, 83, 93, 94, 99, 101, 103, 107, 107, 109, "…", 692, 695, 711, 729, 729], "ζ = 1/4*": [23, 29, 43, 52, 55, 66, 73, 73, 83, 86, 91, 93, 95, 105, 109, "…", 692, 698, 713, 723, 726], "ζ = 1/2": [39, 39, 56, 56, 65, 65, 83, 83, 86, 86, 86, 86, 100, 100, 109, 109, 115, 115, 118, 118, 123, 123, 130, 130, 134, 134, 146, 146, 148, 148, 158, 158, "…", 676, 676, 684, 684, 691, 691, 711, 711, 719, 719]}}, "density_of_states": {"bin_width_cm-1": 40, "percent_of_modes": [0, 6, 11, 12, 8, 7, 3, 6, 6, 2, 7, 1, 4, 6, 4, 6, 4, 6, 1]}, "mean_frequency_cm-1": 342, "mean_frequency_by_element_cm-1": {"Sr": 134, "Al": 424, "N": 457}, "debye_temperature_of_the_mean_frequency_K": 655, "widest_gap_cm-1": 0, "zero_point_energy_meV_per_atom": 63.5, "vibrational_free_energy_meV_per_atom": {"50 K": 63, "100 K": 61, "200 K": 50, "298 K": 32, "600 K": -62, "1000 K": -241}, "vibrational_entropy_J_per_K_mol_atoms": {"50 K": 1.8, "100 K": 6.2, "200 K": 14.6, "298 K": 21.6, "600 K": 36.7, "1000 K": 48.9}, "isochoric_heat_capacity_J_per_K_mol_atoms": {"50 K": 3.9, "100 K": 9.0, "200 K": 15.6, "298 K": 19.3, "600 K": 23.2, "1000 K": 24.3}, "isochoric_specific_heat_at_298_K_J_per_g_K": 0.466, "mean_on_site_force_constant_N_per_m": {"Sr": 113, "Al": 333, "N": 198}, "rms_displacement_along_one_axis_at_298_K_Å": {"Sr": 0.09, "Al": 0.069, "N": 0.087}, "rms_displacement_along_one_axis_at_0_K_Å": {"Sr": 0.041, "Al": 0.044, "N": 0.059}, "rms_displacement_by_axis_at_298_K_Å": {"Sr": {"a": 0.084, "b": 0.095, "c": 0.09}, "Al": {"a": 0.07, "b": 0.064, "c": 0.073}, "N": {"a": 0.091, "b": 0.076, "c": 0.093}}}, "structure": {"cell": {"a": 5.908, "b": 9.981, "c": 9.565}, "sites": [["Sr", "4c", 0.25, 0, 0.0949], ["Sr", "8e", 0.1167, 0.1551, 0.4151], ["Al", "4c", 0.25, 0, 0.77], ["Al", "4d", 0.6697, 0.25, 0.25], ["N", "8e", 0.0205, 0.0973, 0.6703], ["N", "8e", 0.132, 0.646, 0.6283]], "relaxed_in": "r²SCAN", "starting_structure": "a calculated one from the Materials Project"}, "ground_state": {"method": "r²SCAN", "program": "dft", "energy_above_hull_meV_per_atom": 0, "magnetic_order": "none"}, "notes_on_the_results": {"notes": ["The zone's boundary is listed only where a wave doubles the cell. The softest mode there has 83% of its kinetic energy on Sr, and moves the atoms mostly along b. Sr moves furthest.", "The spectrum has no gap wider than 6 cm⁻¹.", "The remaining notes are on the crystal's structure and ground state.", "Learned potentials relaxed some other structures of this formula and put them higher, and DFT didn't calculate them, so one may still be lower."]}, "run_times": {"this_property": ["r²SCAN single point, 130 runs: from 18 s (36 atoms, 64 k-points) to 2.1 min (72 atoms, 32 k-points) on 16 vCPUs, summing to 2.4 h.", "r²SCAN DFPT permittivity and Born charges with their ground state (36 atoms, 24 k-points, further k-points of its own for the field's response): 50 s on 16 vCPUs (AMD EPYC).", "phonopy, phonon spectrum and thermal properties from given force constants (36 atoms): 7 s on 4 vCPUs (AMD EPYC).", "phonopy, phonon density of states from given force constants (36 atoms): 3 s on 4 vCPUs (AMD EPYC).", "phonopy, phonon dispersion from given force constants (36 atoms): 2 s on 4 vCPUs (AMD EPYC).", "Together these used 38 vCPU-hours."]}}